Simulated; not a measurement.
{"property": "capture of carriers at a defect's level", "host": "monoclinic HfO₂", "formula": "HfO2", "space_group": "P2_1/c", "defect": "Cu on a site of Hf", "symbol": "Cu_Hf", "level": "(-1/-2)", "method": "Every value is calculated by DFT, and not measured, in our plane-wave PAW DFT code. Each is under its method's name: the screened hybrid HSE06; DD-r²SCAN, which is r²SCAN with a share of 1/ε∞ = 0.22 of unscreened exact exchange; the middle-range hybrid HISS; or plain r²SCAN, whose gap is too narrow. The cell has 144 sites, on r²SCAN's lattice, with one mean-value k-point and smooth cutoffs centred on 510 eV (HSE06 and HISS) and 540 eV (DD-r²SCAN and r²SCAN). Each charge's start came from a search of many sites, shapes and spins in r²SCAN and HSE06. HSE06 relaxed those starts. To find two states that a downhill path joins, one charge's structure is then given the other charge and relaxed. Each method relaxed both states at those spins, and followed each along the line through the minima, with closed shells kept unpolarised. Lower electronic states were searched for at both minima's structures, and not at the other points. The points take a looser SCF tolerance than the default, which moved a test's energy by under 0.2 meV. Where the carrier leaves its orbital on the defect, the difference of the two curves is extended as a straight line. Levels have Kumagai and Oba's correction (Phys. Rev. B 89, 195205), and count from that method's own band edges. The ions beyond the cell are added, as a second vibration that a point charge displaces, to the relaxation energies, Huang–Rhys factors, light, barriers and cross-sections. Cross-sections follow Alkauskas, Yan and Van de Walle (Phys. Rev. B 90, 075202), on each method's anharmonic curves. All take HSE06's electron–phonon coupling with the bands within 26 meV of the edge, uncorrected for the cell's charge, and a point charge's Sommerfeld factor at HSE06's harmonic mean mass. That analysis is by our own code. There is no spin–orbit coupling, dispersion term, vibrational entropy or narrowing of the gap by vibrations.", "lab_check": {"result": "This kind missed most of the marks that were set before it was compared with measurements. Only its levels passed. The figures are HSE06's, mostly for Si, Ge and GaN, and no gate oxide or silicon nitride was checked.", "levels": "Passed in HSE06 and DD-r²SCAN, and missed in the other two. 55 of 57 were found, and missed by 0.13 eV on average (10% of the gap), and by up to 0.67. DD-r²SCAN's missed by 0.13, HISS's by 0.18 and r²SCAN's by 0.28. Differences within a host missed by 0.14 eV, which is 90% of their mean size, though those over 0.2 eV had the right sign in 93% of pairs. The only three in oxides (Ga₂O₃ and ZnO) were all about 0.4 eV too shallow (34 to 71% of their depth). HSE06's gaps of GaN and AlN are 8% too narrow, and the other hybrids' 5 to 16% too wide. Oxides' gaps may be further off.", "relaxation_energies": "Missed. 20 were too large by 0.17 eV on average (53% of the measured mean), as an offset and not a factor, and the other hybrids' were larger still. In GaN about 0.07 eV of that comes from how the measured ones are defined. Changes within a host were good to 28%, and those over 0.1 eV had the right sign in 96% of pairs. Ten phonon energies were 37% too low, largely as they leave out the ions beyond the cell.", "light": "Missed. All 16 energies were too low, by 0.45 eV on average (17%; DD-r²SCAN's missed by 12% and HISS's by 11%) and by up to 1.3 in ZnO, though changes over 0.2 eV within a host all had the right sign. Ten widths in GaN were within 11% on average, but their order was unreliable.", "cross_sections": "Missed badly. 30 of 44 got a value. The 16 that release under three times their relaxation energy were off by a median factor of 10, and by up to 10⁵. The other 14 were off by a median factor of about 6,000, and by up to 10¹⁰ or more, nearly all too low, as were all 7 at attractive centres.", "barriers": "Missed. The cross-sections' own had a value for only 11, which missed by 0.02 eV on average, or as much as their size. Of the 16 classical barriers on the curves, 8 were under 0.1 eV, and the rest were 0.12 to 2.3 eV. So a high barrier or a small cross-section here doesn't show that the real capture is slow."}, "known_error": "A random sample, of 69 levels of 25 defects, was repeated in HSE06 in a cell about twice as large, at one k-point. In gaps over 2 eV the levels moved by 0.3% of the gap on average, the relaxation energies by 1.5% of their mean and the barriers by 5% of theirs. In narrower gaps those were 1.3%, 7% and 27%, the last mostly in a few cases. Cross-sections typically moved under twofold, but at worst by over 10⁵ (in Ge). By the later, fuller set of those repeats, about one in nine distances between the minima, and one in seven Huang–Rhys factors, moved by 10% or more. Searching 26 crossings in all coordinates changed their barriers by about 20% of their mean, and lowered 5 by over 0.1 eV. In a small cell, VASP's HSE06 repeated 172 sums of the two relaxation energies to 0.3% of their mean in the wider gaps, and to 0.5% in the narrower. In one more it ended in another electronic state, and was 55% higher. A barrier that rests on an extended curve is rough. Searching 47 defects again, with three times the random moves, found a state that was over 0.1 eV lower at 5 of their 154 stable charges (3%), all in oxides.", "definitions": "Q is the mass-weighted distance along the straight line from the higher charge's minimum (x = 0) to the lower's (x = 1). A charge's relaxation energy is its energy at the other's structure above its own minimum. Its phonon energy is from the cell's curvature along Q about that minimum, and its Huang–Rhys factor counts the phonons in its relaxation. A barrier on the curves is the least classical energy at which the two states meet, with the carrier at its band's edge. Tunnelling or a crossing off the line can make a real activation energy far lower, and a repulsive centre's field adds to it. Marcus's is (released − λ)²/4λ, for the mean relaxation energy λ, where the two are within twofold. A capture is inverted if it releases more than the final charge's relaxation energy. Light's energies are vertical ones, between the level and that band's edge. They're given where they lie in the gap and both charges keep the carrier on the defect, and don't show that it glows. A width is at half height, for a Gaussian. It takes one vibration along the line for all those in the cell, and so is narrower than they would give wherever soft and stiff ones both take part. A cross-section is for direct capture by many phonons alone, into one final structure, and is the coefficient over √(3kT/m), with the density-of-states mass. It leaves out capture through excited or hydrogen-like states, other vibrations, Auger capture and light, so a real one can be far larger. The carrier is taken to be in its band, though many oxides trap holes by themselves. A host's atom between the sites, with an empty site beside it, has sometimes just swung aside by about 1 Å, with its bonds whole. A small v is a vacancy.", "notes_with_values_in_HSE06_unless_they_name_another_method": ["In this host HSE06 traps a hole with no defect, about 0.11 eV from its band's edge. So a defect binds one only by as much as its level is deeper than that.", "Some of these results are doubtful; see the notes after them."], "band_gap_eV": {"HSE06": 5.72, "DD-r²SCAN": 6.58, "HISS": 6.58, "r²SCAN": 4.59}, "level_above_valence_band_eV": {"HSE06": 1.71, "DD-r²SCAN": 2.15, "HISS": 1.94, "r²SCAN": 1.54}, "distance_between_the_minima_u½Å": {"HSE06": 2.04, "DD-r²SCAN": 2.08, "HISS": 2.17, "r²SCAN": 1.93}, "longest_move_of_an_atom_Å": {"HSE06": 0.16, "DD-r²SCAN": 0.16, "HISS": 0.17, "r²SCAN": 0.14}, "part_of_each_relaxation_energy_from_ions_beyond_the_cell_eV": 0.28, "states": [{"charge": -1, "net_spin_μB": 2, "structure_in_HSE06": "One Cu lies on a 7-fold site of Hf, with 6 O at 1.91 to 2.31 Å.", "relaxation_energy_eV": {"HSE06": 0.91, "DD-r²SCAN": 0.97, "HISS": 1.02, "r²SCAN": 0.8}, "phonon_energy_meV": {"HSE06": 37, "DD-r²SCAN": 38, "HISS": 38, "r²SCAN": 36}, "Huang_Rhys_factor": {"HSE06": 20.0, "DD-r²SCAN": 21.0, "HISS": 23.0, "r²SCAN": 18.0}}, {"charge": -2, "net_spin_μB": 1, "structure_in_HSE06": "One Cu lies on a 7-fold site of Hf, with 6 O at 1.92 to 2.36 Å.", "relaxation_energy_eV": {"HSE06": 0.98, "DD-r²SCAN": 1.04, "HISS": 1.08, "r²SCAN": 0.86}, "phonon_energy_meV": {"HSE06": 37, "DD-r²SCAN": 37, "HISS": 37, "r²SCAN": 35}, "Huang_Rhys_factor": {"HSE06": 22.0, "DD-r²SCAN": 24.0, "HISS": 25.0, "r²SCAN": 20.0}}], "electron_capture": {"reaction": "Cu_Hf(-1) + e⁻ → Cu_Hf(-2)", "centre": "repulsive", "energy_released_eV": {"HSE06": 4.01, "DD-r²SCAN": 4.43, "HISS": 4.64, "r²SCAN": 3.04}, "barrier_rests_on_an_extended_curve_in": "HSE06, DD-r²SCAN, HISS and r²SCAN", "barrier_on_the_curves_eV": {"HSE06": "over 2.5", "DD-r²SCAN": "over 2.5", "HISS": "over 2.5"}, "Marcus's_barrier_eV": {"HSE06": 2.49, "DD-r²SCAN": "over 2.5", "HISS": "over 2.5", "r²SCAN": 1.47}, "emitted_light_eV": {"HSE06": 3.03, "DD-r²SCAN": 3.39, "HISS": 3.55, "r²SCAN": 2.18}, "its_width_at_0_K_eV": {"HSE06": 0.53, "DD-r²SCAN": 0.55, "HISS": 0.55, "r²SCAN": 0.5}, "absorbed_light_that_frees_the_carrier_eV": {"HSE06": 4.92, "DD-r²SCAN": 5.4, "HISS": 5.65, "r²SCAN": 3.84}, "doubts_on_the_cross_section": "In HSE06 the capture releases over three times its relaxation energy, where one vibration gives far too little, and other routes usually take over. The coupling along the line is very weak, as it is where symmetry forbids it, so other vibrations, or a band just past the edge, may carry the capture.", "direct_multiphonon_cross_section_at_300_K_cm²": {"HSE06": "under 1e-24", "DD-r²SCAN": "under 1e-24", "HISS": "under 1e-24", "r²SCAN": "under 1e-24"}, "in_HSE06": {"coupling_eV_per_u½Å": 0.0017, "coupling_taken_at": "Cu_Hf(-2)", "Sommerfeld_factor_at_300_K": 0.009}}, "hole_capture": {"reaction": "Cu_Hf(-2) + h⁺ → Cu_Hf(-1)", "centre": "attractive", "energy_released_eV": {"HSE06": 1.71, "DD-r²SCAN": 2.15, "HISS": 1.94, "r²SCAN": 1.54}, "barrier_rests_on_an_extended_curve_in": "DD-r²SCAN, HISS and r²SCAN", "Marcus's_barrier_eV": {"HSE06": 0.15, "DD-r²SCAN": 0.33, "HISS": 0.19, "r²SCAN": 0.15}, "emitted_light_eV": {"HSE06": 0.8, "DD-r²SCAN": 1.18, "HISS": 0.92, "r²SCAN": 0.74}, "its_width_at_0_K_eV": {"HSE06": 0.49, "DD-r²SCAN": 0.51, "HISS": 0.51, "r²SCAN": 0.46}, "absorbed_light_that_frees_the_carrier_eV": {"HSE06": 2.69, "DD-r²SCAN": 3.19, "HISS": 3.02, "r²SCAN": 2.4}, "doubts_on_the_cross_section": "With the coupling at Cu_Hf(-2) instead, HSE06 gives 9.4e-17 cm². An attractive centre often captures much faster through its hydrogen-like states.", "direct_multiphonon_cross_section_at_300_K_cm²": {"HSE06": 1.5e-15, "DD-r²SCAN": 2e-17, "HISS": 6.3e-16, "r²SCAN": 1.9e-15}, "its_range_among_the_hybrids_in_decades": 1.9, "in_HSE06": {"coupling_eV_per_u½Å": 0.015, "coupling_taken_at": "Cu_Hf(-1)", "Sommerfeld_factor_at_300_K": 30.0, "coefficient_at_300_K_cm³_per_s": 1e-08, "cross_section_cm²": {"150 K": 1.4e-15, "450 K": 2.2e-15}, "its_activation_energy_near_300_K_eV": 0.02}}, "agreement_between_methods": {"the_level_lies": {"in the gap's lower half": "HSE06, DD-r²SCAN, HISS and r²SCAN"}, "the_lower_barrier_on_the_curves_is": {"the hole's": "HSE06, DD-r²SCAN, HISS and r²SCAN"}, "the_electron's_capture_is": {"inverted": "HSE06, DD-r²SCAN, HISS and r²SCAN"}, "the_hole's_capture_is": {"inverted": "HSE06, DD-r²SCAN, HISS and r²SCAN"}, "range_of_λ_among_the_hybrids_as_percent_of_its_mean": 11}, "atoms_in_HSE06": {"orbital_that_takes_the_carrier": "By Löwdin's projections at x = 0.5 and one k-point, which can make like atoms differ, it has 47% on Cu1 (mostly d), 17% on O2 (mostly p), 13% on O3 (mostly p) and 6% on O4 (mostly p), and 1% on the half of the atoms that is furthest from the defect.", "bonds_and_near_distances_that_change_most_Å_from_-1_to_-2": ["O2–O3 2.74 → 2.93", "O4–Cu1 2.115 → 2.289", "O2–Cu1 1.939 → 2.092", "O3–Cu1 2.006 → 2.110", "Hf3–O3 2.061 → 1.983", "Hf2–O3 2.132 → 2.059", "Hf1–O2 2.059 → 1.987"], "columns": "atom | place at x = 0, in Å from the defect's middle | move to x = 1, in Å | moments at x = 0 and 1, in μB | Bader charges likewise", "nearest_atoms": ["Cu1 | 0.00 0.00 0.00 | -0.01 0.01 -0.04 | 1.05 0.79 | 1.52 1.33", "O1 | 1.62 -1.02 0.07 | 0.00 0.01 -0.02 | 0.16 0.07 | -1.24 -1.30", "O2 | 0.65 0.71 1.68 | 0.01 0.01 0.13 | 0.27 0.04 | -1.19 -1.32", "O3 | 0.97 1.50 -0.92 | 0.05 0.11 -0.04 | 0.16 0.02 | -1.26 -1.32", "O4 | -1.17 -1.48 0.96 | -0.11 -0.10 0.04 | 0.09 0.01 | -1.34 -1.37", "O5 | -1.65 1.16 0.72 | -0.01 -0.01 0.00 | 0.10 0.04 | -1.35 -1.38", "O6 | -0.79 -1.37 -1.68 | -0.03 -0.07 -0.04 | 0.06 0.01 | -1.35 -1.37", "O7 | -1.41 1.23 -2.03 | 0.02 -0.01 0.00 | 0.00 0.00 | -1.37 -1.38", "Hf1 | 2.36 -0.39 1.94 | -0.05 0.02 -0.01 | 0.01 0.00 | 2.76 2.75", "Hf2 | 0.26 2.16 -2.82 | 0.03 0.01 0.01 | 0.00 0.00 | 2.76 2.76", "Hf3 | 2.69 2.60 -0.67 | 0.01 0.02 -0.02 | 0.01 0.00 | 2.76 2.74"]}, "curves_in_HSE06": {"columns": "x | Q in u½Å | the cell's energy in eV above its own minimum, of Cu_Hf(-1) | of Cu_Hf(-2). Brackets mark a point that the curve leaves out, as one charge's electrons are changing their state there or before it, and a dash one that wasn't obtained.", "points": ["-1.78 | -3.62 | 2.629 | –", "-1.34 | -2.74 | 1.423 | –", "-0.91 | -1.85 | 0.618 | –", "-0.46 | -0.94 | 0.151 | (1.499)", "0.00 | 0.00 | 0.000 | 0.694", "0.25 | 0.51 | 0.042 | 0.386", "0.50 | 1.02 | 0.164 | 0.169", "0.75 | 1.53 | 0.360 | 0.042", "1.00 | 2.04 | 0.627 | 0.000", "1.46 | 2.96 | 1.277 | 0.136", "1.96 | 3.99 | (1.948) | 0.594", "2.49 | 5.06 | – | 1.394", "3.04 | 6.20 | – | 2.593"]}, "host_crystal": {"primitive_cell_Å": ["5.1136 0.0000 -0.0068", "0.0000 5.1816 0.0000", "-0.8647 0.0000 5.2237"], "supercell_matrix": [[-1, 2, -1], [1, 2, 1], [2, -1, -1]], "nearest_image_Å": 12.4, "means_over_directions_in_r²SCAN": {"optical_permittivity": 4.55, "static_permittivity": 17.6, "mean_longitudinal_optical_phonon_meV": 83}, "masses_of_one_band_and_valley_in_HSE06": {"electron": {"density_of_states": 1.6, "harmonic_mean": 1.3}, "hole": {"density_of_states": 3.1, "harmonic_mean": 2.7}}}, "notes_on_the_results": {"notes_with_values_in_HSE06_unless_they_name_another_method": ["In the search for starts Cu_Hf(-1) had another spin within 0.1 eV, so its spin is undecided.", "This Cu_Hf(-2) lies 0.20 eV above the lowest that was found at that charge, and so is metastable. The level between the two charges' lowest states is at 1.51 eV from the valence band's edge."]}, "run_times": ["HSE06 relaxation and search for lower electronic states in our DFT code, 4 runs (144 atoms): 35 to 67 s each on one H200.", "HSE06 in our DFT code: both charges' relaxations, the points of both curves, and the searches for lower electronic states (144 atoms): 324 s on one H200.", "HSE06 relaxation of the perfect supercell, and band edges in the primitive cell, in our DFT code (144 atoms): 19 s on one H200.", "HSE06 electron–phonon couplings with the band edges in our DFT code (144 atoms): 214 s on one H200.", "DD-r²SCAN in our DFT code: both charges' relaxations, the points of both curves, and the searches for lower electronic states (144 atoms): 379 s on one H200.", "DD-r²SCAN relaxation of the perfect supercell, and band edges in the primitive cell, in our DFT code (144 atoms): 17 s on one H200.", "HISS in our DFT code: both charges' relaxations, the points of both curves, and the searches for lower electronic states (144 atoms): 374 s on one H200.", "HISS relaxation of the perfect supercell, and band edges in the primitive cell, in our DFT code (144 atoms): 49 s on one H200.", "r²SCAN in our DFT code: both charges' relaxations, the points of both curves, and the searches for lower electronic states (144 atoms): 1,142 s on 32 vCPUs (AMD EPYC).", "r²SCAN relaxation of the perfect supercell, and band edges in the primitive cell, in our DFT code (144 atoms): 20 s on 32 vCPUs (AMD EPYC)."]}